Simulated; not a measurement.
{"material": "amorphous SiO₂/largely crystalline HfO₂ with an oxide layer of Ce, at 10.9×10¹⁴ cations/cm²", "family": "thinner and thicker dipole layers between amorphous silica and largely crystalline hafnia", "design": {"dopant": "Ce", "codopant": null, "share": 50, "cations": 12}, "added_cations_1e14_per_cm2": {"Ce": 10.88}, "method": "Learned potentials made this structure. NEP89 quenched the two films, and PET-MAD relaxed them, and then, with every mass set to 25 u, melted the middle of the stack at 5000 K, held it at 3200 K for 4.5 ps, cooled it to 1400 K in 9 ps and then to 100 K, and relaxed it. r²SCAN at 500 eV (PAW, Γ point, dipole correction) then relaxed it for up to 12 steps, towards 0.12 eV/Å. Atoms tagged 0 stayed where the potentials put them, and those tagged 2 moved as one body. The undoped stacks' and crystalline oxides' values were calculated beforehand in the DFT code, with the same PAW files. A threshold shift is the vacuum step of a blank, which is the same stack with a layer of HfO₂, less this stack's. The blank's layer has as many cations as this one. What HSE06 adds to the blank is taken from a blank with eight. No cell was tested for whether bonds still join the silica to the hafnia.", "check_against_measurements": "At this dose the method failed its check. With La, Al and Y, mean shifts from the blank were 0.37 V off, where predicting no shift gives 0.29, though the three came out in the measured order. From the stack with no layer, which wasn't the check's zero, they were 0.20 V off. The measured values were interpolated or scaled from other doses, and the other elements and quantities are unchecked at this one. No measured shift was compared for Ce.", "limits": "There is no silicon channel, gate metal or fixed charge, and the layer was put at the interface by hand. The potentials have no explicit long-range electrostatics. PET-MAD's energies favour large dipoles more than r²SCAN's do, so it probably exaggerates differences between layers. The slab's free faces can set its gap. The melt's height is fixed by an assumed volume for each oxide, which the added thickness mostly repeats.", "note": "This is one small glass. Its step scatters from glass to glass by 0.6 to 1.2 V, depending on the layer, so only the mean of many is a prediction. A state's shares are as the DFT code divides it among the atoms, and another division would give other shares.", "zero_of_the_shifts": "The blank only adds HfO₂ to HfO₂, which should shift nothing, yet its vacuum step lies 0.41 ± 0.05 V from that of the stack with no layer, for an unknown cause. So the zero of these shifts is unsure by about that much, and those from the blank were mostly more negative than the measured ones.", "threshold_shift_of_all_cells_V": {"mean": -0.742, "standard_error": 0.063, "cells": 125, "mean_from_the_stack_with_no_layer": -0.341}, "left_out_of_the_mean_because": "the gap was under 0.2 eV", "r2SCAN": {"vacuum_step_hafnia_less_silica_eV": 0.038, "slab_gap_eV": 0.042, "highest_filled_state_shares": {"Si": 0.0, "O": 0.94, "Hf": 0.04, "Ce": 0.02}, "lowest_empty_state_shares": {"Si": 0.0, "O": 0.03, "Hf": 0.0, "Ce": 0.97}, "threshold_shift_V": -1.643, "largest_force_left_eV_per_angstrom": 0.118, "dopants": {"Ce": {"effective_coordination_number": 5.08, "oxygen_bond_angstrom": 2.235, "share_of_its_oxygens_on_Si": 0.49, "share_of_its_oxygens_on_Hf": 0.45}}, "Si_O_Si_bridges": 37, "oxygens_on_one_Si": 22, "O_O_bonds": 0}, "structure_from_the_learned_potentials": {"cell_angstrom": [10.5, 10.5, 31.0], "elements": "Si Si Si O Si O Si O O O O Si Si Si Si O O Si O Si Si O O Si O Si O O Si O O Si O Si O Si Si O Si Si Si O O O O O O O O Si O O O O Si O O O O O O O O O O O O O O O O O O Hf Hf O O O O O O O O O Hf O O O O O O O O Hf O O O Hf O Hf O O Hf O Hf Hf Hf O O O Hf O O Hf Hf O O Hf O O Hf Hf O O O Hf Hf O O Hf Hf O Hf O O O O Hf Hf O O Hf O O O O O Ce O Ce O O Ce O Ce Ce Ce O O O O Ce O Ce O O O O O O Ce Ce O O O O Ce O Ce O", "tags": "101111000111011101011101101001101000010001110000010101001001000001010111211112112111222122212111221211221122222222112222112121111211212112121221111111111111111111111111111111111111", "positions_angstrom": [[3.434, 6.215, 11.295], [4.583, 10.281, 6.161], [2.624, 7.151, 16.269], [10.352, 8.852, 10.175], [7.071, 5.283, 13.714], [4.449, 4.975, 11.435], [7.96, 3.932, 8.547], [3.571, 0.845, 5.403], [2.392, 4.998, 7.666], [10.203, 4.745, 11.773], [5.979, 6.961, 9.702], [5.513, 7.329, 15.138], [2.43, 1.911, 5.92], [0.984, 8.947, 14.31], [5.477, 0.744, 12.515], [1.491, 7.77, 15.264], [4.439, 0.126, 7.764], [1.176, 4.614, 12.479], [9.932, 1.533, 7.42], [8.806, 5.156, 11.127], [9.401, 10.041, 10.843], [4.12, 7.602, 11.773], [4.771, 2.489, 8.942], [6.199, 10.302, 15.244], [8.319, 4.003, 10.114], [3.667, 1.329, 8.566], [3.148, 6.465, 9.714], [2.744, 3.464, 5.492], [8.448, 7.494, 6.718], [5.372, 9.832, 11.699], [5.536, 8.916, 14.765], [3.612, 7.319, 6.448], [2.021, 5.938, 12.049], [7.721, 10.218, 5.98], [0.664, 5.128, 5.8], [2.115, 6.365, 8.497], [6.062, 6.389, 8.187], [10.201, 0.301, 12.006], [2.249, 4.91, 6.041], [8.604, 1.15, 8.273], [9.87, 1.815, 5.816], [5.96, 1.983, 11.623], [6.536, 6.95, 16.281], [3.865, 1.027, 12.796], [9.361, 3.34, 5.478], [0.924, 1.578, 5.351], [7.606, 2.42, 8.088], [9.434, 7.773, 7.996], [8.337, 8.736, 5.678], [9.966, 7.446, 9.459], [4.711, 6.505, 7.327], [3.374, 2.988, 15.311], [7.852, 10.403, 7.592], [9.632, 6.664, 19.977], [9.651, 4.77, 6.222], [9.295, 4.494, 7.795], [0.689, 6.434, 9.227], [6.132, 10.405, 5.635], [3.072, 6.178, 5.392], [3.991, 6.898, 15.382], [4.128, 8.732, 5.862], [7.008, 7.414, 7.412], [8.808, 6.131, 5.888], [6.715, 4.896, 8.176], [2.352, 7.602, 7.458], [8.892, 6.628, 10.381], [8.712, 0.802, 5.236], [8.096, 9.307, 11.5], [2.51, 1.845, 7.547], [8.992, 0.677, 9.751], [1.852, 8.881, 12.918], [0.947, 4.446, 14.063], [8.644, 1.676, 25.69], [3.08, 6.907, 21.552], [8.497, 10.444, 21.67], [4.557, 6.911, 20.19], [2.01, 5.013, 21.659], [8.614, 3.427, 23.736], [9.374, 1.949, 17.943], [4.488, 8.726, 22.043], [0.96, 8.662, 25.764], [4.612, 3.433, 20.15], [6.737, 5.067, 18.487], [4.505, 1.662, 22.105], [4.769, 5.165, 24.22], [8.648, 8.669, 25.7], [8.612, 10.416, 23.744], [5.609, 9.014, 18.312], [5.889, 3.418, 23.924], [3.399, 1.669, 25.702], [8.617, 6.927, 23.734], [7.278, 5.266, 21.838], [0.644, 6.921, 23.934], [3.238, 3.35, 21.601], [4.592, 0.04, 20.137], [9.769, 8.637, 21.995], [3.4, 8.66, 25.69], [7.358, 6.918, 25.316], [7.24, 1.617, 21.886], [10.024, 5.173, 24.221], [7.105, 3.415, 20.258], [0.282, 10.364, 17.876], [7.353, 3.422, 25.316], [3.365, 6.898, 23.742], [8.42, 6.982, 21.632], [3.079, 10.438, 21.543], [10.024, 8.668, 24.233], [3.359, 10.422, 23.745], [3.36, 3.409, 23.736], [3.398, 5.156, 25.696], [10.025, 1.67, 24.228], [0.958, 1.671, 25.758], [0.955, 5.17, 25.754], [7.356, 10.42, 25.324], [5.799, 8.704, 20.411], [9.843, 5.128, 22.082], [0.637, 3.42, 23.938], [2.109, 10.416, 25.333], [6.209, 8.666, 25.748], [0.638, 10.418, 23.95], [8.543, 3.358, 21.706], [5.836, 5.218, 20.428], [6.204, 5.169, 25.745], [2.07, 1.737, 21.199], [8.645, 5.177, 25.687], [0.512, 5.128, 20.284], [5.915, 1.7, 20.374], [9.622, 3.578, 19.957], [9.88, 2.185, 14.25], [2.108, 6.912, 25.327], [2.63, 3.819, 17.298], [1.992, 8.677, 21.672], [4.768, 1.67, 24.226], [0.992, 2.971, 16.354], [6.206, 1.675, 25.749], [7.245, 8.694, 21.892], [7.159, 10.386, 20.039], [4.776, 8.664, 24.223], [8.066, 3.437, 18.421], [5.884, 10.419, 23.939], [7.706, 10.25, 15.819], [2.108, 3.416, 25.325], [5.89, 6.914, 23.925], [4.515, 5.163, 22.098], [9.772, 0.046, 20.095], [7.736, 3.272, 16.317], [4.598, 4.106, 17.292], [6.472, 7.825, 11.535], [2.881, 1.638, 17.883], [0.911, 1.506, 18.998], [1.706, 3.855, 19.123], [8.45, 5.436, 14.52], [5.634, 2.986, 16.007], [6.134, 4.059, 14.107], [8.437, 0.055, 18.077], [9.737, 4.115, 15.615], [9.193, 0.28, 13.947], [2.129, 5.711, 16.805], [9.043, 8.508, 18.176], [9.297, 5.008, 17.571], [6.474, 0.631, 13.809], [0.525, 8.623, 19.805], [6.151, 6.684, 13.732], [1.806, 2.179, 14.354], [1.716, 6.801, 19.92], [2.857, 8.316, 17.369], [2.163, 10.134, 19.633], [9.884, 8.798, 14.057], [5.131, 0.645, 16.087], [2.046, 3.28, 12.088], [4.161, 2.918, 11.016], [7.891, 6.76, 17.933], [1.063, 0.042, 14.734], [7.044, 7.076, 20.015], [3.068, 0.833, 9.996], [6.629, 1.853, 18.343], [3.051, 9.634, 11.496], [7.544, 5.429, 12.121], [3.892, 10.139, 17.918], [9.724, 1.704, 22.168]]}, "structure_after_r2SCAN": {"cell_angstrom": [10.5, 10.5, 31.0], "elements": "Si Si Si O Si O Si O O O O Si Si Si Si O O Si O Si Si O O Si O Si O O Si O O Si O Si O Si Si O Si Si Si O O O O O O O O Si O O O O Si O O O O O O O O O O O O O O O O O O Hf Hf O O O O O O O O O Hf O O O O O O O O Hf O O O Hf O Hf O O Hf O Hf Hf Hf O O O Hf O O Hf Hf O O Hf O O Hf Hf O O O Hf Hf O O Hf Hf O Hf O O O O Hf Hf O O Hf O O O O O Ce O Ce O O Ce O Ce Ce Ce O O O O Ce O Ce O O O O O O Ce Ce O O O O Ce O Ce O", "tags": "101111000111011101011101101001101000010001110000010101001001000001010111211112112111222122212111221211221122222222112222112121111211212112121221111111111111111111111111111111111111", "positions_angstrom": [[3.502, 6.258, 11.252], [4.583, 10.281, 6.161], [3.018, 7.383, 16.37], [10.367, 8.878, 10.163], [7.337, 5.347, 13.818], [4.536, 5.033, 11.429], [7.96, 3.932, 8.547], [3.571, 0.845, 5.403], [2.392, 4.998, 7.666], [10.309, 4.699, 11.758], [6.002, 6.945, 9.709], [5.859, 7.459, 15.232], [2.43, 1.911, 5.92], [1.223, 9.079, 14.427], [5.67, 0.818, 12.621], [1.834, 7.987, 15.408], [4.439, 0.126, 7.764], [1.298, 4.647, 12.466], [9.932, 1.533, 7.42], [8.897, 5.132, 11.137], [9.394, 10.043, 10.842], [4.189, 7.662, 11.717], [4.771, 2.489, 8.942], [6.508, 10.482, 15.374], [8.348, 4.011, 10.113], [3.667, 1.329, 8.566], [3.2, 6.452, 9.674], [2.744, 3.464, 5.492], [8.448, 7.494, 6.718], [5.515, 9.846, 11.908], [5.954, 9.049, 14.889], [3.612, 7.319, 6.448], [2.092, 5.993, 11.998], [7.721, 10.218, 5.98], [0.664, 5.128, 5.8], [2.115, 6.365, 8.497], [6.062, 6.389, 8.187], [10.104, 0.302, 12.053], [2.249, 4.91, 6.041], [8.604, 1.15, 8.273], [9.87, 1.815, 5.816], [6.089, 2.005, 11.629], [6.865, 7.026, 16.359], [4.043, 1.099, 12.875], [9.361, 3.34, 5.478], [0.924, 1.578, 5.351], [7.606, 2.42, 8.088], [9.434, 7.773, 7.996], [8.337, 8.736, 5.678], [9.98, 7.464, 9.463], [4.711, 6.505, 7.327], [3.776, 3.155, 15.489], [7.852, 10.403, 7.592], [10.09, 6.973, 20.248], [9.651, 4.77, 6.222], [9.295, 4.494, 7.795], [0.708, 6.454, 9.245], [6.132, 10.405, 5.635], [3.072, 6.178, 5.392], [4.309, 7.084, 15.388], [4.128, 8.732, 5.862], [7.008, 7.414, 7.412], [8.808, 6.131, 5.888], [6.715, 4.896, 8.176], [2.352, 7.602, 7.458], [8.937, 6.612, 10.397], [8.712, 0.802, 5.236], [8.075, 9.204, 11.34], [2.51, 1.845, 7.547], [8.993, 0.689, 9.754], [1.948, 8.897, 12.947], [1.176, 4.553, 14.065], [9.113, 1.973, 25.956], [3.543, 7.189, 21.83], [8.959, 10.762, 21.923], [5.004, 7.211, 20.46], [2.471, 5.27, 21.898], [9.083, 3.724, 24.002], [9.755, 2.265, 18.251], [4.962, 9.033, 22.296], [1.428, 8.959, 26.03], [5.039, 3.725, 20.419], [7.083, 5.349, 18.735], [4.979, 1.933, 22.35], [5.238, 5.461, 24.486], [9.117, 8.965, 25.966], [9.08, 10.712, 24.01], [6.122, 9.223, 18.556], [6.357, 3.714, 24.19], [3.867, 1.966, 25.968], [9.086, 7.223, 24.0], [7.733, 5.536, 22.103], [1.113, 7.218, 24.2], [3.697, 3.626, 21.899], [5.043, 0.31, 20.357], [10.243, 8.925, 22.24], [3.869, 8.956, 25.956], [7.827, 7.214, 25.582], [7.689, 1.918, 22.15], [10.493, 5.469, 24.487], [7.537, 3.69, 20.509], [0.665, 10.7, 18.02], [7.822, 3.719, 25.582], [3.834, 7.195, 24.008], [8.877, 7.254, 21.902], [3.546, 10.716, 21.799], [10.493, 8.964, 24.499], [3.828, 10.718, 24.011], [3.828, 3.706, 24.002], [3.867, 5.452, 25.962], [10.494, 1.967, 24.494], [1.426, 1.967, 26.024], [1.424, 5.467, 26.02], [7.825, 10.716, 25.59], [6.278, 8.998, 20.685], [10.306, 5.435, 22.347], [1.105, 3.717, 24.204], [2.578, 10.712, 25.599], [6.678, 8.962, 26.014], [1.106, 10.714, 24.216], [8.984, 3.66, 21.966], [6.268, 5.496, 20.708], [6.672, 5.465, 26.011], [2.546, 2.019, 21.432], [9.114, 5.473, 25.953], [0.956, 5.43, 20.553], [6.345, 1.994, 20.641], [10.017, 3.954, 20.2], [10.227, 2.35, 14.543], [2.577, 7.209, 25.593], [2.986, 4.089, 17.514], [2.459, 8.971, 21.955], [5.236, 1.966, 24.492], [1.353, 3.296, 16.492], [6.674, 1.972, 26.015], [7.723, 9.002, 22.133], [7.609, 10.727, 20.277], [5.245, 8.96, 24.489], [8.476, 3.777, 18.669], [6.352, 10.716, 24.205], [8.014, 10.553, 15.952], [2.577, 3.713, 25.591], [6.359, 7.211, 24.191], [4.969, 5.459, 22.362], [10.227, 0.306, 20.328], [8.145, 3.546, 16.532], [4.944, 4.383, 17.506], [6.557, 7.75, 11.561], [3.269, 1.935, 18.059], [1.331, 1.771, 19.244], [2.058, 4.163, 19.284], [8.768, 5.576, 14.49], [6.017, 3.159, 16.358], [6.455, 4.134, 14.312], [8.862, 0.34, 18.291], [10.026, 4.425, 15.8], [9.506, 0.494, 14.168], [2.513, 5.972, 16.951], [9.364, 8.79, 18.363], [9.598, 5.35, 17.734], [6.686, 0.774, 13.898], [0.943, 8.883, 20.155], [6.422, 6.773, 13.799], [2.134, 2.424, 14.633], [2.182, 7.092, 20.205], [3.371, 8.564, 17.411], [2.621, 10.378, 19.845], [10.114, 8.949, 14.303], [5.445, 0.78, 16.258], [2.213, 3.343, 12.058], [4.266, 2.955, 11.034], [8.134, 7.102, 18.149], [1.4, 0.189, 14.714], [7.483, 7.336, 20.299], [3.13, 0.825, 10.023], [6.954, 2.208, 18.525], [3.228, 9.755, 11.672], [7.666, 5.412, 12.173], [4.315, 10.358, 18.183], [10.184, 2.005, 22.403]]}, "run_times": ["melt and quench of 2 cells with the learned potential PET-MAD, 64 runs (180 atoms): 2,544 to 5,465 s each on 4 vCPUs (AMD EPYC, Intel Xeon).", "r²SCAN relaxation, 127 runs (180 atoms): 558 to 12,392 s each on 16 vCPUs (AMD EPYC, Intel Xeon).", "HSE06 single point, 4 runs (180 atoms): 775 to 987 s each on 16 vCPUs (AMD EPYC, Intel Xeon)."]}